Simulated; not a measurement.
{"formula": "Ir2S3", "space_group": "Pbcn", "property": "point defect", "of": {"defect": "interstitial H"}, "method": {"name": "HSE06 supercell at one k-point, with the atoms held where r²SCAN left them after a search in PBEsol, and corrected for its size", "program": "VASP 6.6.1, with our DFT code for the band gap and the permittivities, our DFT code for the step to the valence-band top, and pydefect 0.10.1 for the correction", "known_error": "Hydrogen's levels were 0.09 eV from measured ones on average in eight semiconductors. Any check of this hybrid's levels against measurement, here or in the notes, used r²SCAN's step from the supercell's highest filled level to the valence-band top. None was repeated with the hybrid's own step, which is used here. That step is calculated in our DFT code, and is taken to be the same in VASP."}, "notes": ["Charges from +1 to −1 were calculated, in a supercell of 80 atoms whose images lie 12.1 Å apart. There, at one mean-value k-point, away from Γ, VASP relaxed 14 defect structures with PBEsol, and then, with r²SCAN, the best at each charge that the defect held. A relaxation stops, often at its first step in the second functional, once it is predicted to gain under 4 meV more in the first or 8 meV in the second, and that gain is counted. One that runs out of steps may have up to 50 meV left. The size correction (after Kumagai and Oba) uses a static permittivity of 16.7 to 18.4 by axis.", "This method has missed carriers that trap themselves on low-spin Co in its oxides, so it may miss one on Ir here, and a level near a band edge may in truth be deeper.", "Only its likeliest places were calculated, so a lower one may have been missed. Only the nearest neighbours are listed, so longer bonds may be left out."], "caution": "Some of these results are doubtful; see the notes after them.", "structure": {"cell": {"a": 8.502, "b": 6.027, "c": 6.167}, "sites": [["Ir", "8d", 0.1078, 0.2493, 0.0297], ["S", "4c", 0, 0.5452, 0.25], ["S", "8d", 0.1502, 0.1093, 0.391]], "relaxed_in": "r²SCAN", "starting_structure": "a calculated one from the Materials Project"}, "values": {"host_band_gap_eV": 1.78, "stable_charges": [1, 0], "transition_levels": [{"charges": "+1/0", "above_valence_band_eV": 1.17, "below_conduction_band_eV": 0.6}]}, "ground_state": {"method": "r²SCAN", "program": "our DFT code", "energy_above_hull_meV_per_atom": 0, "magnetic_order": "none"}, "notes_on_the_results": {"notes": ["VASP then ran HSE06 on two of the defect's structures and on the perfect cell, with the atoms held. Those are the states that were stable in r²SCAN or might become so, and the hybrid hasn't tested any other charge. The valence-band top is the perfect cell's highest level, moved by HSE06's own step from its k-point to the true top, and the gap of 1.8 eV is HSE06's by our DFT code. These values leave out spin–orbit coupling, which narrows the ground state's gap by 0.04 eV. The step from the perfect cell's highest filled level to the valence-band top is 0.34 eV, by two HSE06 runs in our DFT code on r²SCAN's structures: the perfect supercell at its one k-point, and the crystal's own cell on a k-mesh. Having only one k-point shifts that level, usually downwards through the exact exchange, and counting the step from it cancels that error.", "As the Fermi level rises through the gap, the defect's charge goes from +1 to 0. (+1/0) lies 1.17 eV above the valence-band top and 0.60 eV below the conduction-band bottom. No negative state was found to be stable in the gap.", "Counting from the valence-band top, the study from r²SCAN's energies, in the same gap, has (+1/0) at 1.55 eV.", "At a charge of +1, it has 1 Ir at 1.57 Å. At a charge of 0, with one unpaired electron and 51% of the atoms' spin on one Ir and one S, it has 1 Ir at 1.59 Å and 1 S at 1.87 Å.", "Another form of this crystal is 1 meV per atom lower, so this one may be unstable to a distortion that this supercell can't hold.", "The remaining notes are on the crystal's structure and ground state.", "At its size, the gap in r²SCAN is typically 20 to 40% too narrow, by our tests, and can be under half the real one."]}, "run_times": {"this_property": ["Our DFT code, r²SCAN single point (20 atoms, 36 k-points): 16 s on 4 vCPUs (AMD EPYC).", "Our DFT code, HSE06 single point with band energies (20 atoms, 64 k-points, bands at 3 k-points): 4.0 min on 16 vCPUs (AMD EPYC).", "Our DFT code, r²SCAN single point with band energies (20 atoms, 64 k-points, bands at 4 k-points): 18 s on 4 vCPUs (AMD EPYC).", "Our DFT code, r²SCAN DFPT Γ-point phonons, permittivity and Born charges with their ground state (20 atoms, 72 k-points, further k-points of its own for the field's response): 2.4 min on 16 vCPUs (AMD EPYC).", "pydefect, finite-size charge corrections, 15 runs: 2 to 3 s each on 4 vCPUs, summing to 39 s.", "Our DFT code, HSE06 single point of the perfect supercell for the step to the valence-band top (80 atoms, 1 k-point): 42 s on 16 vCPUs (Intel Xeon).", "Our DFT code, HSE06 single point with band edges for the step to the valence-band top (20 atoms, 48 k-points): 38 s on 16 vCPUs (Intel Xeon).", "Its runs, timed or not, include those on the perfect crystal, and the semilocal search for the defect's structures."]}}